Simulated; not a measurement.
{"fragment": "Al(EtCp)I2", "formula": "AlC7H9I2", "abbreviations": {"EtCp": "ethylcyclopentadienyl, C7H9"}, "face": "IrAl(110)", "about": "Part of a network of reactions for the thermal atomic layer deposition of IrAl on itself. The slab was cut from the crystal at rev-vdW-DF2's lattice (a = 3.006 Å), and is 6.5 Å thick, with its lowest 50% of atoms held and Al and Ir outermost. In rev-vdW-DF2 it had the lowest surface energy, by only 1 to 3%, of 8 endings of 5 low-index faces that aren't polar, each in its smallest cell, at chemical potentials midway between those of the film's equilibria with its two neighbouring solids. In rev-vdW-DF2's tests of this slab with Cl, CO and an adatom, a finer k-mesh than the energies' moved an energy of adsorption by up to 0.04 eV (2.2%), a wider cell (where the site was the same) by 0.02 eV (1.0%), and more held layers by 0.08 eV (4.1%), where the percentages are of those energies' mean size.", "method": "Plane-wave PAW DFT. rev-vdW-DF2 made the structures and vibrations, from starts that learned potentials proposed, and r²SCAN+rVV10, optB88-vdW and RPBE are single points on those structures. optB88-vdW is close kin to rev-vdW-DF2, so their agreement shows little, and RPBE has no dispersion, so it binds large fragments too weakly. A star marks what is adsorbed. Each fragment is alone in its cell on a clean face, where a film that grows is crowded and rough. Energies are electronic, with no zero-point energy unless they say so. The slab is Al56Ir56, with its lowest 56 atoms held, in a cell of 1.79 nm² by 25 Å, with a dipole correction. Its k-mesh is 2×2 shifted for structures and 2×2 shifted for energies, which are extrapolated from a Gaussian smearing of 0.2 eV. Each energy had a search for lower electronic states. rev-vdW-DF2's also tested for a magnet, and the other methods have spin only where it found one. Free molecules and solids were relaxed in rev-vdW-DF2 too, in cells and meshes of their own, and each method has one cutoff for them and the slab. Atoms count as bonded within 1.22 times the sum of their covalent radii plus 0.1 Å, and hollows of different stacking aren't told apart. Wavenumbers are with the slab held still, so by the reduced mass the stretch of a bond to one of its atoms is too low, by up to about half where that atom is much the lighter.", "search": "The learned potential PET-MAD relaxed 112 starts, which were made by docking it at random sites. It then tried 96 changes to the lowest. Another learned potential relaxed 144 more starts. DFT relaxed 5 of the proposed structures. Its state came from none of those searches' starts, but from a second search or a saddle's descent.", "known_errors": ["Against 9 binding energies of H, O and small molecules on Ru, Rh and Ir, derived from measurements, the mean absolute error was 0.33 eV (29% of the mean size) in rev-vdW-DF2, 0.49 (43%) in r²SCAN+rVV10, 0.33 (29%) in optB88-vdW and 0.29 (25%) in RPBE. In rev-vdW-DF2, all of them were too strong. RPBE's error is mostly that of NH₃ and two alkanes, which it binds too weakly or not at all. In rev-vdW-DF2, 7 differences between them of over 0.2 eV (0.61 on average) were 25% off, and 100% had the right sign. So rev-vdW-DF2 missed our pass mark (0.2 eV and 25%, with differences under 50% off and 85% right in sign). Trends between faces are barely tested. No measured case had a halogen, a precursor or a large ligand, or was on Mo or a compound.", "In all 26 whole reactions that were checked against tabulated enthalpies (of metal halides, carbonyls and RuO₄), all four methods put the way from the gaseous precursor to the film too far uphill, by a mean 1.6 to 1.9 eV a molecule (47% to 57% of the mean size). Their spread doesn't show this error, and how it's shared among the steps is unknown.", "A random 75 early fragments were searched again, about three times as hard and from another seed. In rev-vdW-DF2 that found a state over 0.1 eV lower (3% of a mean formation energy) in 6 of them, by at most 0.8 eV. The larger ones among them had had about 50 to 65 starts on PET-MAD, where later ones have 112."], "first_starts_that_became_something_else_on_PET-MAD": {"Al(EtCp)* + 2 I*": 62, "Al(EtCp)I* + I*": 10, "Al(cyclo[C(CH2CH3)CHCCHCH])I* + H* + I*": 1}, "adsorption_energy_eV": {"reaction": "Al(EtCp)I2(g) → Al(EtCp)I2*", "rev-vdW-DF2": -3.66, "r²SCAN+rVV10": -4.14, "optB88-vdW": -3.45, "RPBE": -1.53, "range": "2.61 eV, 82% of their mean size (0.69 eV without RPBE)", "signs": "agree"}, "formation_energy_eV": {"reaction": "Al(solid) + 7 CH4(g) + 2 HI(g) → Al(EtCp)I2* + 10.5 H2(g)", "rev-vdW-DF2": 1.28, "r²SCAN+rVV10": 1.53, "optB88-vdW": 1.28, "RPBE": 4.57, "range": "3.29 eV, 152% of their mean size (0.25 eV without RPBE)", "signs": "agree"}, "desorption": {"about": "Whole, by detailed balance with an ideal gas, assuming that every collision sticks with no barrier, on 15 sites a nm². It may react sooner. The adsorbate's atoms vibrate harmonically on a rigid slab, with imaginary modes and those under 50 cm⁻¹ raised to that, which understates the entropy of what is loosely bound.", "°C": [200, 300, 400], "rev-vdW-DF2_zero_point_change_on_adsorbing_eV": -0.02, "free_energy_of_adsorption_at_10_Pa_eV": {"rev-vdW-DF2": [-2.12, -1.79, -1.47], "r²SCAN+rVV10": [-2.59, -2.27, -1.95], "optB88-vdW": [-1.9, -1.58, -1.26], "RPBE": [0.01, 0.33, 0.65]}, "log10_rate_constant_per_s": {"rev-vdW-DF2": [-18.9, -12.2, -7.5], "r²SCAN+rVV10": [-24.0, -16.4, -11.1], "optB88-vdW": [-16.6, -10.3, -5.9], "RPBE": [3.8, 6.5, 8.4], "range": [27.8, 22.9, 19.5], "range_without_RPBE": [7.4, 6.1, 5.2]}}, "in_rev-vdW-DF2": {"bonded": "Al to 1 Al and 1 Ir; C to 1 Ir (×4); C to 1 Al; I to 1 Ir", "bonds_to_the_slab_Å": {"Al1–Ir(s)": [2.44], "Al1–Al(s)": [2.7], "C9–Ir(s)": [2.23], "C10–Ir(s)": [2.23], "C12–Al(s)": [2.38], "C14–Ir(s)": [2.2], "C16–Ir(s)": [2.24], "I19–Ir(s)": [2.78]}, "own_bonds_Å": {"C2–C6": 1.53, "C6–C9": 1.52, "C9–C10": 1.46, "Al1–C12": 2.12, "C10–C12": 1.53, "C12–C14": 1.51, "C9–C16": 1.51, "C14–C16": 1.45, "Al1–I18": 2.54, "Al1–I19": 2.74}, "bader_charge_e": -0.13, "bader_charges_e": {"Al1": 2.06, "C2": 0.03, "C6": 0.05, "C9": -0.12, "C10": -0.15, "C12": -0.71, "C14": -0.12, "C16": -0.18, "I18": -0.72, "I19": -0.43}, "work_function_eV": {"clean": 5.18, "with_it": 4.92}, "d_band_centre_of_the_bonded_atoms_when_clean_eV": -1.7, "largest_move_of_a_slab_atom_Å": 0.16, "wavenumbers_cm-1": "18 32 41 56 66 91 95 107 129 165 199 220 227 257 285 316 355 385 404 449 555 597 671 755 774 827 866 884 929 935 960 976 1002 1025 1035 1037 1110 1158 1176 1226 1274 1294 1299 1343 1361 1428 1445 1449 2836 2902 2941 2943 3008 3018 3043 3048 3057", "poses_and_their_eV_above_it_on_the_structures_mesh": [["Al to 1 Al and 1 Ir; C to 1 Ir (×4); C to 1 Al; I to 1 Ir", 0.0], ["Al to 2 Al and 1 Ir; C to 1 Ir (×2); I to 1 Ir (×2)", 0.31], ["Al to 1 Al and 1 Ir; I to 1 Al and 1 Ir; I to 1 Ir", 0.33], ["Al to 2 Al and 1 Ir; C to 1 Ir (×2); I to 1 Ir (×2)", 0.36], ["Al to 1 Al and 1 Ir; C to 1 Ir (×4); I to 1 Ir (×2)", 0.56]], "structure_Å": "Al1 0.00 0.00 2.05; C2 -1.37 5.25 4.31; H3 -2.37 4.82 4.47; H4 -1.29 6.15 4.93; H5 -0.63 4.52 4.68; C6 -1.12 5.59 2.84; H7 -1.85 6.35 2.50; H8 -0.12 6.04 2.72; C9 -1.20 4.36 1.96; C10 -0.13 3.37 1.96; H11 0.82 3.62 2.44; C12 -0.71 1.99 2.26; H13 -0.55 1.85 3.35; C14 -2.19 2.16 2.01; H15 -2.89 1.47 2.49; C16 -2.50 3.57 1.91; H17 -3.40 4.00 2.36; I18 -0.88 -1.19 4.12; I19 2.58 0.74 2.60; Al(s) -0.25 1.67 -0.05; Ir(s) -0.26 -0.93 -0.18; Ir(s) -0.31 4.26 -0.08; Ir(s) -2.72 2.59 -0.09; Ir(s) 2.24 0.86 -0.16"}, "notes_on_the_results": {"doubts": ["It has a ring that lies on the slab, and holds its Al by only one carbon, so it's well on the way to splitting."]}, "run_times": ["a search for a fragment's poses with the learned potential PET-MAD (131 atoms): 1,354 s on 16 vCPUs (AMD EPYC).", "relaxations with a learned potential, and not DFT (131 atoms): 17 s on one shared H100.", "rev-vdW-DF2 relaxation of a slab, 6 runs (112 to 131 atoms): 81 to 385 s each on 16 vCPUs (AMD EPYC, Intel Xeon).", "rev-vdW-DF2 single point on a slab, with a search for lower electronic states, 3 runs (112 to 131 atoms): 57 to 543 s each on 16 vCPUs (AMD EPYC).", "r²SCAN+rVV10 single point on a slab, with a search for lower electronic states, 2 runs (112 to 131 atoms): 245 to 363 s each on 16 vCPUs (AMD EPYC, Intel Xeon).", "optB88-vdW single point on a slab, with a search for lower electronic states, 2 runs (112 to 131 atoms): 63 to 75 s each on 16 vCPUs (AMD EPYC).", "RPBE single point on a slab, with a search for lower electronic states, 2 runs (112 to 131 atoms): 34 to 50 s each on 16 vCPUs (AMD EPYC).", "rev-vdW-DF2 force constants of an adsorbate by finite differences in the DFT code, 4 runs (131 atoms): 1,159 to 2,212 s each on 16 vCPUs (Intel Xeon)."]}